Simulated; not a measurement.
{"fragment": "Ru(dmpd)2", "formula": "RuC14H22", "covered_by": "O*, 8 in the cell, or 5.0 a nm²", "abbreviations": {"dmpd": "2,4-dimethylpentadienyl, C7H11"}, "face": "Ru(0001)", "about": "Part of a network of reactions for the thermal atomic layer deposition of Ru on itself. The slab was cut from the crystal at rev-vdW-DF2's lattice (a = 2.711, c = 4.276 Å), and is 6.4 Å thick, with its lowest 50% of atoms held. In rev-vdW-DF2's tests of this slab with Cl, CO and an adatom, a finer k-mesh than the energies' moved an energy of adsorption by up to 0.01 eV (0.5%), a wider cell (where the site was the same) by 0.01 eV (0.6%), and more held layers by 0.07 eV (3.3%), where the percentages are of those energies' mean size.", "method": "Plane-wave PAW DFT in our DFT code. rev-vdW-DF2 made the structures and vibrations, from starts that learned potentials proposed, and r²SCAN+rVV10, optB88-vdW and RPBE are single points on those structures. optB88-vdW is close kin to rev-vdW-DF2, so their agreement shows little. RPBE has no dispersion, so it binds large fragments too weakly, to the slab and to each other. A star marks what is adsorbed. Energies are electronic, with no zero-point energy unless they say so. PET-MAD ran with D3 dispersion. The slab is Ru100, with its lowest 50 atoms held, in a cell of 1.59 nm² by 27.5 Å, with a dipole correction. Its k-mesh is 2×2 shifted for structures and 3×3 shifted for energies, which are extrapolated from a Gaussian smearing of 0.2 eV. Each energy had a search for lower electronic states. rev-vdW-DF2's also tested for a magnet, and the other methods have spin only where it found one. In a bond or a structure the slab's atoms are marked (s) and the layer's (l), and z is from the slab's highest atom under the layer alone. Atoms count as bonded within 1.22 times the sum of their covalent radii plus 0.1 Å, and hollows of different stacking aren't told apart. Wavenumbers are with the slab held still, so by the reduced mass the stretch of a bond to one of its atoms is too low, by up to about half where that atom is much the lighter. The layer is held still too, so the stretch of a heavy atom's bond to one of its light atoms can be several times too low. The layer's copies are spectators, and whatever the equation names is added to them. Every structure has that same count, which stay whole on the slab but are arranged anew, and its energy is taken against the layer alone, as its own search arranged it, which needn't be the lowest way. What is added can squeeze the spectators into the rest of a small cell, which can cost more than on a wide face at this coverage. Only a metal atom that is added, bare or in a complex, may bond to spectators, and not if one of its ligands is their like. Any other bond to one counts as another species, and so as another step. Whether such a layer would form, or last at a process's temperature, isn't tested here.", "the_layer_alone_in_rev-vdW-DF2": {"copies_by_their_bonds": {"O to 3 Ru": 8}}, "known_errors": ["Against 9 binding energies of H, O and small molecules on Ru, Rh and Ir, derived from measurements, the mean absolute error was 0.33 eV (29% of the mean size) in rev-vdW-DF2, 0.49 (43%) in r²SCAN+rVV10, 0.33 (29%) in optB88-vdW and 0.29 (25%) in RPBE. In rev-vdW-DF2, all of them were too strong. RPBE's error is mostly that of NH₃ and two alkanes, which it binds too weakly or not at all. In rev-vdW-DF2, 7 differences between them of over 0.2 eV (0.61 on average) were 25% off, and 100% had the right sign. So rev-vdW-DF2 missed our pass mark (0.2 eV and 25%, with differences under 50% off and 85% right in sign). Trends between faces are barely tested. No measured case had a halogen, a precursor or a large ligand, or was on Mo or a compound.", "In all 26 whole reactions that were checked against tabulated enthalpies (of metal halides, carbonyls and RuO₄), all four methods put the way from the gaseous precursor to the film too far uphill, by a mean 1.6 to 1.9 eV a molecule (47% to 57% of the mean size). Their spread doesn't show this error, and how it's shared among the steps is unknown.", "That check is of clean faces. Among spectators only two values were checked, water's binding among O on Ru and CO's barrier to burning among O on Rh (with 0.44 of a layer, against the measured 0.5), and the mean absolute error was 0.18 eV (20% of the mean size) in rev-vdW-DF2, 0.33 (37%) in r²SCAN+rVV10, 0.18 (21%) in optB88-vdW and 0.27 (30%) in RPBE. These are too few for a pass.", "A lower arrangement may exist. A fragment that is no step's reactant has seldom had such a start.", "Of 161 random states and tops on covered faces, a search twice as long from another seed found one lower by over 0.1 eV for 29 (18%), by 1.12 eV at most, and only a higher one for 25. It found one for 1 of the 2 that had none.", "In 14 random cases with no spin in the narrower cells, VASP's r²SCAN+rVV10 gave the saddles' heights over their two ends within 0.008 eV of this program's on average (1.0% of their mean size), and 0.04 eV at worst."], "search": "The learned potential PET-MAD relaxed 56 starts, and then 32 changes to the lowest. The starts brought the free molecule down onto the layer or into a hole in it, or took its poses from the clean face, so a lower form may lie behind a barrier. One more had DFT's state on the clean face, held while the spectators settled. Another learned potential relaxed the lowest again. DFT relaxed 7 of the proposed structures. The given state is from one that was taken from the path of a step.", "reaction": "Ru(dmpd)2(g) → Ru(dmpd)2*", "its_energy_eV": {"covered": {"rev-vdW-DF2": -1.28, "r²SCAN+rVV10": -1.74, "optB88-vdW": -1.28, "RPBE": 1.32, "range": "3.06 eV, 218% of their mean size (0.46 eV without RPBE)", "signs": "differ, but only by RPBE's"}, "clean": {"rev-vdW-DF2": -1.45, "r²SCAN+rVV10": -1.95, "optB88-vdW": -1.42, "RPBE": 0.96}}, "rise_from_the_clean_face_eV": {"rev-vdW-DF2": 0.17, "r²SCAN+rVV10": 0.22, "optB88-vdW": 0.13, "RPBE": 0.36, "range": "0.23 eV, 105% of their mean size (0.09 eV without RPBE)", "signs": "agree"}, "in_rev-vdW-DF2": {"bonded": "C to 1 Ru (×2); C to 3 Ru", "bonded_on_the_clean_face": "C to 1 Ru (×2); C to 3 Ru", "bonds_to_the_slab_Å": {"C20–Ru(s)": [2.27], "C30–Ru(s)": [2.31], "C31–Ru(s)": [2.19, 2.4, 2.4]}, "own_bonds_Å": {"Ru1–C2": 2.16, "Ru1–C5": 2.17, "C2–C5": 1.43, "C5–C6": 1.51, "Ru1–C10": 2.21, "C5–C10": 1.44, "Ru1–C12": 2.18, "C10–C12": 1.43, "Ru1–C13": 2.11, "C12–C13": 1.44, "C12–C16": 1.5, "Ru1–C20": 2.36, "Ru1–C23": 2.23, "C20–C23": 1.45, "C23–C24": 1.5, "Ru1–C28": 2.21, "C23–C28": 1.41, "Ru1–C30": 2.53, "C28–C30": 1.46, "C30–C31": 1.49, "C31–H32": 1.15, "C30–C34": 1.52}, "bader_charge_e": 0.07, "bader_charges_e": {"Ru1": 0.68, "C2": -0.11, "C5": -0.07, "C6": 0.03, "C10": -0.1, "C12": -0.06, "C13": -0.1, "C16": 0.02, "C20": -0.25, "C23": -0.05, "C24": 0.03, "C28": -0.09, "C30": -0.11, "C31": -0.32, "C34": 0.01}, "work_function_eV": {"the_layer_alone": 5.69, "with_it": 4.19}, "wavenumbers_cm-1": "38 47 53 72 85 109 111 126 141 148 167 178 187 192 218 233 236 251 278 284 320 337 354 376 393 405 410 418 430 437 461 463 482 525 542 560 587 593 723 771 789 817 844 851 858 873 876 912 923 946 963 973 979 981 990 993 999 1008 1015 1021 1045 1052 1089 1121 1181 1229 1243 1266 1283 1336 1342 1343 1355 1356 1362 1367 1388 1402 1418 1422 1426 1429 1430 1433 1440 1446 1467 1475 1480 2359 2554 2675 2792 2914 2930 2933 2935 2986 2989 2991 3005 3014 3015 3022 3023 3033 3043 3044 3059 3078 3105", "to_the_nearest_spectators_Å": ["H22–O(l) 2.46", "H37–O(l) 2.59", "C28–O(l) 3.06"], "structure_Å": "Ru1 0.00 0.00 3.79; C2 1.25 -0.21 5.54; H3 0.69 0.11 6.42; H4 2.27 0.18 5.52; C5 1.07 -1.50 4.95; C6 2.25 -2.28 4.45; H7 3.10 -1.63 4.21; H8 2.59 -2.97 5.24; H9 2.01 -2.89 3.56; C10 -0.24 -2.02 4.65; H11 -0.26 -2.96 4.08; C12 -1.48 -1.31 4.71; C13 -1.51 0.02 5.26; H14 -1.14 0.23 6.26; H15 -2.42 0.59 5.02; C16 -2.68 -1.91 4.04; H17 -2.40 -2.64 3.26; H18 -3.29 -2.44 4.80; H19 -3.32 -1.14 3.59; C20 -1.38 1.05 2.20; H21 -1.07 -0.03 2.05; H22 -2.44 1.09 2.48; C23 -0.54 1.98 2.91; C24 -1.20 3.16 3.57; H25 -2.17 2.90 4.00; H26 -1.38 3.95 2.81; H27 -0.55 3.59 4.35; C28 0.86 1.86 2.96; H29 1.37 2.64 3.54; C30 1.77 0.96 2.27; C31 1.48 -0.36 1.64; H32 0.52 -0.94 1.92; H33 2.33 -1.07 1.87; C34 3.21 1.14 2.73; H35 3.93 0.56 2.11; H36 3.35 0.77 3.76; H37 3.50 2.20 2.71; Ru(s) -1.21 1.14 -0.07; Ru(s) 1.52 1.06 -0.02; Ru(s) 0.14 -1.30 -0.12; Ru(s) 2.83 -1.27 -0.11; O(l) -3.83 -0.48 1.18; O(l) 4.28 4.14 1.19; O(l) 1.40 4.28 1.15"}, "run_times": ["a search for a fragment's layers with the learned potential PET-MAD (137 atoms): 3,325 s on 16 vCPUs (AMD EPYC).", "anneals by molecular dynamics, and relaxations with a learned potential, and not DFT (108 atoms): 91 s on one shared H100.", "relaxations with a learned potential, and not DFT, 2 runs (108 to 145 atoms): 1 to 3 s each on one shared H100.", "rev-vdW-DF2 relaxation of a slab in our DFT code, 11 runs (108 to 145 atoms): 76 to 1,735 s each on 16 vCPUs (AMD EPYC, Intel Xeon).", "rev-vdW-DF2 single point on a slab in our DFT code, with a search for lower electronic states, 4 runs (108 to 145 atoms): 48 to 1,012 s each on 16 vCPUs (AMD EPYC).", "a search for a fragment's poses with the learned potential PET-MAD (137 atoms): 585 s on 16 vCPUs (AMD EPYC).", "a search for a fragment's poses among spectators with the learned potential PET-MAD (145 atoms): 699 s on 16 vCPUs (Intel Xeon).", "a search for spectators' places around a held fragment with the learned potential PET-MAD (145 atoms): 77 s on 16 vCPUs (Intel Xeon).", "r²SCAN+rVV10 single point on a slab in our DFT code, with a search for lower electronic states, 2 runs (108 to 145 atoms): 284 to 737 s each on 16 vCPUs (AMD EPYC, Intel Xeon).", "optB88-vdW single point on a slab in our DFT code, with a search for lower electronic states, 2 runs (108 to 145 atoms): 93 to 333 s each on 16 vCPUs (AMD EPYC, Intel Xeon).", "RPBE single point on a slab in our DFT code, with a search for lower electronic states, 2 runs (108 to 145 atoms): 75 to 130 s each on 16 vCPUs (AMD EPYC).", "rev-vdW-DF2 force constants of an adsorbate by finite differences in our DFT code, 7 runs (145 atoms): 1,057 to 4,080 s each on 16 vCPUs (AMD EPYC, Intel Xeon)."]}